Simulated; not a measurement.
{"formula": "Pd3Sn2S2", "space_group": "I2_13", "property": "relaxed structure and formation energy", "method": {"name": "r²SCAN", "program": "dft", "known_error": "On compounds other than oxides and halides in our tests, it missed measured formation enthalpies by 0.06 eV per atom and volumes by 1.6% on average. Its competing phases and elements may have used any of our builds. Put on one zero, their energies agreed within 0.13 meV per atom in nine of ten, but about one magnetic run in fifty ended in another state."}, "notes": ["A learned potential took the relaxation's first steps, and DFT finished it. No distortion of lower symmetry was looked for, except any that an order of spins or orbitals brings, so the crystal may be unstable against one.", "The values with spin–orbit coupling rest on a further run, with no atom moved. All the others leave it out.", "The hull is built from a list of measured and predicted phases of these elements, in the same method. Most of those were relaxed by a learned potential and then loosely by DFT, which in a few left the potential's cell as it was.", "In our tests the cohesive energies of 22 transition metals missed by 0.4 eV per atom on average, and a compound carries its elements' errors in proportion.", "The states at the Fermi level are averaged over about 0.1 eV."], "caution": "Some of these results are doubtful; see the notes after them.", "values": {"formation_energy_eV_per_atom": -0.439, "energy_above_hull_meV_per_atom": 86, "cohesive_energy_eV_per_atom": 3.97, "band_gap_eV": 0.0, "states_at_fermi_level_per_eV_per_atom": 0.35, "unenhanced_sommerfeld_coefficient_mJ_per_K2_per_mol_of_atoms": 0.82, "density_g_per_cm3": 7.41, "volume_Å3_per_atom": 19.87, "magnetic_order": "none", "formation_energy_with_spin_orbit_eV_per_atom": -0.433, "band_gap_with_spin_orbit_eV": 0.0, "states_at_fermi_level_with_spin_orbit_per_eV_per_atom": 0.35, "dimensions_of_bonding": 3, "is_polar": false, "nearest_neighbours_Å": {"Pd–S": 2.33, "Pd–Sn": 2.69}, "neighbours": {"Pd": "2 S at 2.33 Å (177° apart), 4 Sn (2 at 2.69 and 2 at 3.17 Å) and 4 Pd at 3.15 Å", "Sn": "6 Pd (3 at 2.69 and 3 at 3.17 Å) and 1 S at 3.07 Å [3 more S at 3.42 Å]", "S": "3 Pd at 2.33 Å and 1 Sn at 3.07 Å"}, "lowest_mixture_of_other_formulas": [{"formula": "PdSnS", "space_group": "P2_13", "share_of_atoms": 0.643, "formation_energy_eV_per_atom": -0.538, "structure_is_by_analogy": true}, {"formula": "Pd2Sn", "space_group": "Pnma", "share_of_atoms": 0.214, "formation_energy_eV_per_atom": -0.528, "structure_is_from": "the Materials Project"}, {"formula": "PdS", "space_group": "P4_2/m", "share_of_atoms": 0.143, "formation_energy_eV_per_atom": -0.467, "structure_is_from": "the Materials Project"}], "energy_above_that_mixture_meV_per_atom": 86}, "structure": {"cell": {"a": 8.224}, "sites": [["Pd", "12b", 0.2883, 0, 0.25], ["Sn", "8a", -0.0029, -0.0029, -0.0029], ["S", "8a", 0.2815, 0.2815, 0.2815]], "relaxed_in": "r²SCAN", "before_relaxation": {"source": "a guess, made by putting other elements into another crystal's structure, and relaxing or resizing it with learned potentials", "space_group": "I2_13", "cell": {"a": 8.216}, "sites": [["Pd", "12b", 0.2845, 0, 0.25], ["Sn", "8a", 0.0038, 0.0038, 0.0038], ["S", "8a", 0.2831, 0.2831, 0.2831]]}}, "notes_on_the_results": {"notes": ["The formation energy is relative to fcc Pd (ferromagnetic in r²SCAN, unlike the real metal; the moments lower that metal by about 10 meV per Pd atom), grey Sn and orthorhombic S₈.", "Learned potentials relaxed some other structures of this formula and put them higher, and DFT didn't calculate them, so one may still be lower. The nearest is in space group R-3m, and is estimated to lie about 5 meV per atom higher.", "The relaxed crystal is itself among the listed phases, one built by analogy with a form of Pd₃Pb₂S₂.", "No lower state came from starting with parallel spins."]}, "run_times": {"relaxation_and_ground_state": ["The learned potential PET-MAD, first guess at the structure, which DFT may not use (14 atoms): 10 s on 4 vCPUs (AMD EPYC).", "r²SCAN single point, 5 runs (14 atoms): from 8 s (5×5×5 k-mesh, light settings) to 21 s (7×7×7 k-mesh) on 4 vCPUs (AMD EPYC), summing to 80 s.", "r²SCAN relaxation (14 atoms, 6×6×6 k-mesh, 6 steps): 14 s on 16 vCPUs (AMD EPYC).", "r²SCAN single point with band energies (14 atoms, 6×6×6 k-mesh, bands at 59 k-points): 15 s on 16 vCPUs (AMD EPYC).", "r²SCAN single point with density of states (14 atoms, 4×4×4 k-mesh, 8×8×8 k-mesh for the density of states): 21 s on 4 vCPUs (AMD EPYC).", "r²SCAN+SOC single point with density of states (14 atoms, 4×4×4 k-mesh, 8×8×8 k-mesh for the density of states): 21 s on 16 vCPUs (AMD EPYC).", "Together these used 21 vCPU-minutes."]}}